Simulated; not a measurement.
{"material": "amorphous Be₀.₉Ti₀.₁O₁.₁ on 4H-SiC", "family": "amorphous insulators on GaN and silicon carbide", "design": {"channel": "4H-SiC", "host": "Be", "guest": "Ti", "share": 0.1, "nitrogen": 0}, "what": "one periodic stack of amorphous Be₀.₉Ti₀.₁O₁.₁ and 4H-SiC(0001), with two interfaces", "formula": "Be57Ti6C120H24O81Si120", "method": "Quenched from the melt with the learned potential PET-MAD, and partly relaxed in r²SCAN with the channel's inner planes held. The barriers use this stack's line-up, HSE06 edges for the channel, and dielectric-dependent PBE0 edges for the vibrating glass. The channel is two mirrored halves, whose backs are capped with hydrogen and face each other across a gap.", "check_against_measurements": {"summary": "Barriers for holes were compared with 18 photoemission values from three groups, mostly of simple oxides on GaN. A change of insulator within one group's values was 0.63 eV off, against 1.03 eV for predicting no change, but among the metal oxides alone it was hardly better than predicting no change. Barriers for electrons failed the same check (1.6 eV off, no better than no change), and oxynitrides, the interface's own dipole and the other properties are unchecked.", "properties": {"barrier for holes": {"bar": "missed, with an error in a change of 0.63 eV, where 0.5 was allowed and predicting no change gives 1.03", "least_change_taken_as_resolved": "0.65 eV"}}, "failed": {"barrier for electrons": "an error in a change of 1.63 eV, against a bar of 0.50 and 1.60 for predicting no change"}}, "known_limit": "Against 12 measured cases on GaN and SiC, ten of this method's conduction edges were within about 0.8 eV, as often high as low. MgO's was about 3 eV too low, and that of an oxide of Al and Ti 1.5 eV too high. So a change in the barrier for electrons between insulators was no better than predicting none.", "caveats": ["By our own rule, a cell is partly crystallised if its cations' strongest Bragg peak is over half a perfect crystal's. Glassy ones have 0.15 to 0.4 of it, and some lie between.", "The hybrid's gaps of these glasses can miss those of real films by about 2 eV either way. Silica's is 9.9 eV against a measured 8.9 (Afanas'ev and Stesmans, 2000), and MgO's barriers on GaN are 2.3 eV for holes and 0.1 for electrons, against a measured 1.2 and 2.8 (Supardan and colleagues, 2019)."], "quench_ps": 14.7, "partly_crystallised": false, "strongest_bragg_peak_of_the_cations": 0.245, "barriers_ev": {"electrons": 1.104, "holes": 2.44}, "r2scan_gap_at_one_k_point_ev": 2.445, "largest_force_left_ev_angstrom": 0.054, "structure_from_learned_potential": {"lattice_angstrom": [[9.228, 5.328, 0.0], [-9.228, 5.328, 0.0], [0.0, 0.0, 43.604]], "sites_fractional": [["Si", 0.0005, 0.5056, 0.6255], ["Si", 0.1692, 0.8355, 0.6265], ["Si", 0.0074, 0.9998, 0.628], ["Si", 0.162, 0.3275, 0.6272], ["Si", 0.3265, 0.661, 0.6284], ["Si", 0.3326, 0.1652, 0.6289], ["Si", 0.4881, 0.4932, 0.6304], ["Si", 0.6601, 0.8312, 0.6319], ["Si", 0.5029, 0.0056, 0.6308], ["Si", 0.6722, 0.3413, 0.6274], ["Si", 0.8328, 0.671, 0.6266], ["Si", 0.8294, 0.1664, 0.6296], ["C", 0.1681, 0.6692, 0.6123], ["C", 0.3359, 0.0028, 0.6143], ["C", 0.1688, 0.1671, 0.6128], ["C", 0.3285, 0.4971, 0.6137], ["C", 0.4962, 0.8334, 0.616], ["C", 0.4992, 0.3333, 0.6152], ["C", 0.6596, 0.6642, 0.6161], ["C", 0.8335, 0.9986, 0.6165], ["C", 0.6673, 0.17, 0.6143], ["C", 0.8343, 0.5049, 0.6117], ["C", 0.0012, 0.8341, 0.6129], ["C", 0.9971, 0.333, 0.6147], ["Si", 0.1674, 0.6674, 0.5699], ["Si", 0.3344, 0.0008, 0.5709], ["Si", 0.1673, 0.1667, 0.5702], ["Si", 0.3329, 0.4997, 0.5706], ["Si", 0.4993, 0.8335, 0.5718], ["Si", 0.4996, 0.3333, 0.5712], ["Si", 0.6644, 0.666, 0.5716], ["Si", 0.8329, 0.9994, 0.5719], ["Si", 0.6667, 0.167, 0.571], ["Si", 0.8333, 0.5007, 0.5696], ["Si", 0.0002, 0.8336, 0.5701], ["Si", 0.999, 0.3327, 0.5708], ["C", 0.1667, 0.5, 0.5564], ["C", 0.3333, 0.8333, 0.5564], ["C", 0.1667, 1.0, 0.5564], ["C", 0.3333, 0.3333, 0.5564], ["C", 0.5, 0.6667, 0.5564], ["C", 0.5, 0.1667, 0.5564], ["C", 0.6667, 0.5, 0.5564], ["C", 0.8333, 0.8333, 0.5564], ["C", 0.6667, 1.0, 0.5564], ["C", 0.8333, 0.3333, 0.5564], ["C", 0.0, 0.6667, 0.5564], ["C", 0.0, 0.1667, 0.5564], ["Si", 0.1667, 0.5, 0.513], ["Si", 0.3333, 0.8333, 0.513], ["Si", 0.1667, 1.0, 0.513], ["Si", 0.3333, 0.3333, 0.513], ["Si", 0.5, 0.6667, 0.513], ["Si", 0.5, 0.1667, 0.513], ["Si", 0.6667, 0.5, 0.513], ["Si", 0.8333, 0.8333, 0.513], ["Si", 0.6667, 1.0, 0.513], ["Si", 0.8333, 0.3333, 0.513], ["Si", 0.0, 0.6667, 0.513], ["Si", 0.0, 0.1667, 0.513], ["C", 0.1667, 0.6667, 0.4985], ["C", 0.3333, 0.0, 0.4985], ["C", 0.1667, 0.1667, 0.4985], ["C", 0.3333, 0.5, 0.4985], ["C", 0.5, 0.8333, 0.4985], ["C", 0.5, 0.3333, 0.4985], ["C", 0.6667, 0.6667, 0.4985], ["C", 0.8333, 0.0, 0.4985], ["C", 0.6667, 0.1667, 0.4985], ["C", 0.8333, 0.5, 0.4985], ["C", 0.0, 0.8333, 0.4985], ["C", 0.0, 0.3333, 0.4985], ["Si", 0.1667, 0.6667, 0.4552], ["Si", 0.3333, 0.0, 0.4552], ["Si", 0.1667, 0.1667, 0.4552], ["Si", 0.3333, 0.5, 0.4552], ["Si", 0.5, 0.8333, 0.4552], ["Si", 0.5, 0.3333, 0.4552], ["Si", 0.6667, 0.6667, 0.4552], ["Si", 0.8333, 0.0, 0.4552], ["Si", 0.6667, 0.1667, 0.4552], ["Si", 0.8333, 0.5, 0.4552], ["Si", 0.0, 0.8333, 0.4552], ["Si", 0.0, 0.3333, 0.4552], ["C", 1.0, 0.5, 0.4409], ["C", 0.1667, 0.8333, 0.4409], ["C", 0.0, 0.0, 0.4409], ["C", 0.1667, 0.3333, 0.4409], ["C", 0.3333, 0.6667, 0.4409], ["C", 0.3333, 0.1667, 0.4409], ["C", 0.5, 0.5, 0.4409], ["C", 0.6667, 0.8333, 0.4409], ["C", 0.5, 1.0, 0.4409], ["C", 0.6667, 0.3333, 0.4409], ["C", 0.8333, 0.6667, 0.4409], ["C", 0.8333, 0.1667, 0.4409], ["Si", 1.0, 0.5, 0.3975], ["Si", 0.1667, 0.8333, 0.3975], ["Si", 0.0, 0.0, 0.3975], ["Si", 0.1667, 0.3333, 0.3975], ["Si", 0.3333, 0.6667, 0.3975], ["Si", 0.3333, 0.1667, 0.3975], ["Si", 0.5, 0.5, 0.3975], ["Si", 0.6667, 0.8333, 0.3975], ["Si", 0.5, 1.0, 0.3975], ["Si", 0.6667, 0.3333, 0.3975], ["Si", 0.8333, 0.6667, 0.3975], ["Si", 0.8333, 0.1667, 0.3975], ["C", 0.1667, 0.6667, 0.383], ["C", 0.3333, 0.0, 0.383], ["C", 0.1667, 0.1667, 0.383], ["C", 0.3333, 0.5, 0.383], ["C", 0.5, 0.8333, 0.383], ["C", 0.5, 0.3333, 0.383], ["C", 0.6667, 0.6667, 0.383], ["C", 0.8333, 0.0, 0.383], ["C", 0.6667, 0.1667, 0.383], ["C", 0.8333, 0.5, 0.383], ["C", 0.0, 0.8333, 0.383], ["C", 0.0, 0.3333, 0.383], ["H", 0.1667, 0.6667, 0.3585], ["H", 0.3333, 0.0, 0.3585], ["H", 0.1667, 0.1667, 0.3585], ["H", 0.3333, 0.5, 0.3585], ["H", 0.5, 0.8333, 0.3585], ["H", 0.5, 0.3333, 0.3585], ["H", 0.6667, 0.6667, 0.3585], ["H", 0.8333, 0.0, 0.3585], ["H", 0.6667, 0.1667, 0.3585], ["H", 0.8333, 0.5, 0.3585], ["H", 0.0, 0.8333, 0.3585], ["H", 0.0, 0.3333, 0.3585], ["Si", 0.9979, 0.4986, 0.0029], ["Si", 0.1641, 0.8313, 0.9996], ["Si", 0.9991, 0.0049, 0.9974], ["Si", 0.1624, 0.3342, 0.0], ["Si", 0.325, 0.6648, 0.0006], ["Si", 0.3381, 0.168, 0.9971], ["Si", 0.4972, 0.5119, 0.0], ["Si", 0.6736, 0.842, 0.0005], ["Si", 0.4991, 0.9993, 0.9991], ["Si", 0.6647, 0.3352, 0.9989], ["Si", 0.835, 0.6692, 0.0013], ["Si", 0.8341, 0.1698, 0.0015], ["C", 0.1635, 0.6678, 0.016], ["C", 0.3325, 0.9993, 0.0135], ["C", 0.169, 0.168, 0.0121], ["C", 0.3283, 0.5006, 0.0148], ["C", 0.499, 0.8323, 0.013], ["C", 0.4996, 0.3402, 0.0127], ["C", 0.6686, 0.6719, 0.0148], ["C", 0.8365, 0.005, 0.0153], ["C", 0.6641, 0.1677, 0.014], ["C", 0.8306, 0.5, 0.0145], ["C", 0.001, 0.8385, 0.0134], ["C", 0.9985, 0.3335, 0.0165], ["Si", 0.1665, 0.6672, 0.0584], ["Si", 0.333, 0.9999, 0.0571], ["Si", 0.1673, 0.1665, 0.0566], ["Si", 0.3323, 0.4998, 0.0579], ["Si", 0.4998, 0.8333, 0.0573], ["Si", 0.4997, 0.3345, 0.0568], ["Si", 0.667, 0.6675, 0.0579], ["Si", 0.8344, 0.0008, 0.058], ["Si", 0.6658, 0.1668, 0.0575], ["Si", 0.8322, 0.4995, 0.058], ["Si", 0.0006, 0.835, 0.0573], ["Si", 0.9999, 0.3331, 0.0587], ["C", 0.1667, 0.5, 0.0721], ["C", 0.3333, 0.8333, 0.0721], ["C", 0.1667, 1.0, 0.0721], ["C", 0.3333, 0.3333, 0.0721], ["C", 0.5, 0.6667, 0.0721], ["C", 0.5, 0.1667, 0.0721], ["C", 0.6667, 0.5, 0.0721], ["C", 0.8333, 0.8333, 0.0721], ["C", 0.6667, 1.0, 0.0721], ["C", 0.8333, 0.3333, 0.0721], ["C", 0.0, 0.6667, 0.0721], ["C", 0.0, 0.1667, 0.0721], ["Si", 0.1667, 0.5, 0.1155], ["Si", 0.3333, 0.8333, 0.1155], ["Si", 0.1667, 1.0, 0.1155], ["Si", 0.3333, 0.3333, 0.1155], ["Si", 0.5, 0.6667, 0.1155], ["Si", 0.5, 0.1667, 0.1155], ["Si", 0.6667, 0.5, 0.1155], ["Si", 0.8333, 0.8333, 0.1155], ["Si", 0.6667, 1.0, 0.1155], ["Si", 0.8333, 0.3333, 0.1155], ["Si", 0.0, 0.6667, 0.1155], ["Si", 0.0, 0.1667, 0.1155], ["C", 0.1667, 0.6667, 0.13], ["C", 0.3333, 0.0, 0.13], ["C", 0.1667, 0.1667, 0.13], ["C", 0.3333, 0.5, 0.13], ["C", 0.5, 0.8333, 0.13], ["C", 0.5, 0.3333, 0.13], ["C", 0.6667, 0.6667, 0.13], ["C", 0.8333, 0.0, 0.13], ["C", 0.6667, 0.1667, 0.13], ["C", 0.8333, 0.5, 0.13], ["C", 0.0, 0.8333, 0.13], ["C", 0.0, 0.3333, 0.13], ["Si", 0.1667, 0.6667, 0.1732], ["Si", 0.3333, 0.0, 0.1732], ["Si", 0.1667, 0.1667, 0.1732], ["Si", 0.3333, 0.5, 0.1732], ["Si", 0.5, 0.8333, 0.1732], ["Si", 0.5, 0.3333, 0.1732], ["Si", 0.6667, 0.6667, 0.1732], ["Si", 0.8333, 0.0, 0.1732], ["Si", 0.6667, 0.1667, 0.1732], ["Si", 0.8333, 0.5, 0.1732], ["Si", 0.0, 0.8333, 0.1732], ["Si", 0.0, 0.3333, 0.1732], ["C", 1.0, 0.5, 0.1875], ["C", 0.1667, 0.8333, 0.1875], ["C", 0.0, 0.0, 0.1875], ["C", 0.1667, 0.3333, 0.1875], ["C", 0.3333, 0.6667, 0.1875], ["C", 0.3333, 0.1667, 0.1875], ["C", 0.5, 0.5, 0.1875], ["C", 0.6667, 0.8333, 0.1875], ["C", 0.5, 1.0, 0.1875], ["C", 0.6667, 0.3333, 0.1875], ["C", 0.8333, 0.6667, 0.1875], ["C", 0.8333, 0.1667, 0.1875], ["Si", 1.0, 0.5, 0.231], ["Si", 0.1667, 0.8333, 0.231], ["Si", 0.0, 0.0, 0.231], ["Si", 0.1667, 0.3333, 0.231], ["Si", 0.3333, 0.6667, 0.231], ["Si", 0.3333, 0.1667, 0.231], ["Si", 0.5, 0.5, 0.231], ["Si", 0.6667, 0.8333, 0.231], ["Si", 0.5, 1.0, 0.231], ["Si", 0.6667, 0.3333, 0.231], ["Si", 0.8333, 0.6667, 0.231], ["Si", 0.8333, 0.1667, 0.231], ["C", 0.1667, 0.6667, 0.2454], ["C", 0.3333, 0.0, 0.2454], ["C", 0.1667, 0.1667, 0.2454], ["C", 0.3333, 0.5, 0.2454], ["C", 0.5, 0.8333, 0.2454], ["C", 0.5, 0.3333, 0.2454], ["C", 0.6667, 0.6667, 0.2454], ["C", 0.8333, 0.0, 0.2454], ["C", 0.6667, 0.1667, 0.2454], ["C", 0.8333, 0.5, 0.2454], ["C", 0.0, 0.8333, 0.2454], ["C", 0.0, 0.3333, 0.2454], ["H", 0.1667, 0.6667, 0.27], ["H", 0.3333, 0.0, 0.27], ["H", 0.1667, 0.1667, 0.27], ["H", 0.3333, 0.5, 0.27], ["H", 0.5, 0.8333, 0.27], ["H", 0.5, 0.3333, 0.27], ["H", 0.6667, 0.6667, 0.27], ["H", 0.8333, 0.0, 0.27], ["H", 0.6667, 0.1667, 0.27], ["H", 0.8333, 0.5, 0.27], ["H", 0.0, 0.8333, 0.27], ["H", 0.0, 0.3333, 0.27], ["O", 0.9093, 0.8189, 0.7207], ["Be", 0.4277, 0.3173, 0.6837], ["Be", 0.6547, 0.5904, 0.8908], ["Be", 0.145, 0.7063, 0.7801], ["O", 0.6879, 0.2468, 0.7139], ["O", 0.2935, 0.7058, 0.8651], ["O", 0.8158, 0.0631, 0.9101], ["O", 0.3256, 0.0565, 0.8694], ["Be", 0.5986, 0.1055, 0.7755], ["Be", 0.1518, 0.631, 0.8461], ["O", 0.0027, 0.5362, 0.6625], ["O", 0.333, 0.8845, 0.9138], ["O", 0.3005, 0.0594, 0.8038], ["O", 0.3172, 0.3215, 0.8728], ["Be", 0.5822, 0.7646, 0.8968], ["Be", 0.0925, 0.388, 0.7374], ["O", 0.5106, 0.7275, 0.8243], ["O", 0.0451, 0.9313, 0.7739], ["O", 0.1399, 0.3408, 0.9635], ["Be", 0.7398, 0.2169, 0.8312], ["O", 0.834, 0.5424, 0.7088], ["O", 0.655, 0.3203, 0.9613], ["Be", 0.7093, 0.0102, 0.7503], ["O", 0.5378, 0.1658, 0.9113], ["Be", 0.8321, 0.0796, 0.6945], ["Ti", 0.8817, 0.9105, 0.7906], ["Be", 0.3896, 0.6092, 0.9403], ["O", 0.6145, 0.1652, 0.809], ["O", 0.7081, 0.8656, 0.9632], ["Be", 0.9846, 0.3382, 0.9517], ["O", 0.0872, 0.0581, 0.8581], ["O", 0.5856, 0.503, 0.8072], ["Be", 0.4226, 0.8037, 0.752], ["O", 0.7193, 0.1713, 0.8659], ["Be", 0.2123, 0.9809, 0.6846], ["O", 0.7753, 0.176, 0.7638], ["Be", 0.3858, 0.2312, 0.8665], ["O", 0.116, 0.9402, 0.912], ["O", 0.8521, 0.1768, 0.964], ["O", 0.9871, 0.0128, 0.9597], ["O", 0.5215, 0.0271, 0.6677], ["Be", 0.6549, 0.1161, 0.6893], ["O", 0.6863, 0.0076, 0.7122], ["O", 0.3633, 0.1606, 0.9606], ["Be", 0.1997, 0.2949, 0.7768], ["O", 0.4126, 0.6669, 0.7719], ["Be", 0.8247, 0.0274, 0.9457], ["Be", 0.5393, 0.2226, 0.7285], ["O", 0.0218, 0.6834, 0.755], ["Ti", 0.8783, 0.6916, 0.8448], ["O", 0.8315, 0.6676, 0.9637], ["Be", 0.1299, 0.9531, 0.8743], ["O", 0.9719, 0.104, 0.7084], ["O", 0.9007, 0.3236, 0.8174], ["O", 0.6441, 0.8256, 0.6688], ["O", 0.3121, 0.4853, 0.9165], ["Be", 0.6839, 0.3867, 0.7004], ["Be", 0.159, 0.8361, 0.9269], ["Be", 0.1331, 0.6365, 0.9509], ["O", 0.3296, 0.1592, 0.6676], ["O", 0.4312, 0.9027, 0.8251], ["Ti", 0.2732, 0.0601, 0.7611], ["O", 0.8441, 0.6704, 0.6638], ["Be", 0.7384, 0.5798, 0.7936], ["Be", 0.6334, 0.7599, 0.8483], ["O", 0.7945, 0.8028, 0.8332], ["Be", 0.2522, 0.7309, 0.8966], ["Be", 0.9668, 0.2023, 0.9013], ["Be", 0.1527, 0.2059, 0.8772], ["Be", 0.9848, 0.5665, 0.7276], ["Be", 0.381, 0.4745, 0.8869], ["O", 0.1538, 0.3079, 0.6654], ["O", 0.4902, 0.7637, 0.9243], ["O", 0.4363, 0.4565, 0.6674], ["Be", 0.5697, 0.8541, 0.6969], ["O", 0.2325, 0.4709, 0.7158], ["O", 0.0117, 0.2338, 0.8638], ["O", 0.261, 0.214, 0.7575], ["O", 0.2828, 0.6211, 0.6654], ["O", 0.1799, 0.835, 0.6643], ["O", 0.7054, 0.3819, 0.6639], ["Be", 0.9228, 0.2227, 0.7875], ["O", 0.8507, 0.5585, 0.813], ["O", 0.064, 0.2956, 0.7667], ["O", 0.9629, 0.4134, 0.7326], ["O", 0.0171, 0.4959, 0.8621], ["O", 0.0181, 0.3575, 0.9165], ["O", 0.8214, 0.9585, 0.7558], ["Be", 0.9379, 0.77, 0.7541], ["Be", 0.9805, 0.4779, 0.9003], ["Be", 0.9822, 0.3474, 0.8498], ["O", 0.2814, 0.817, 0.762], ["O", 0.4792, 0.1295, 0.7559], ["O", 0.0501, 0.0113, 0.6644], ["Be", 0.2853, 0.6368, 0.7122], ["Ti", 0.6885, 0.6798, 0.9436], ["O", 0.7937, 0.713, 0.7745], ["Be", 0.9183, 0.9632, 0.7281], ["O", 0.1086, 0.6477, 0.9152], ["Be", 0.8577, 0.5275, 0.6731], ["O", 0.7335, 0.7613, 0.9063], ["O", 0.2957, 0.6565, 0.963], ["Be", 0.6885, 0.252, 0.8933], ["O", 0.5208, 0.28, 0.8473], ["O", 0.0531, 0.7896, 0.8598], ["O", 0.0021, 0.4902, 0.9654], ["Ti", 0.4326, 0.0778, 0.8291], ["O", 0.8047, 0.398, 0.9071], ["O", 0.5631, 0.9355, 0.7708], ["Ti", 0.4414, 0.5582, 0.7984], ["O", 0.1178, 0.6208, 0.8104], ["O", 0.6091, 0.8779, 0.8696], ["Be", 0.488, 0.8335, 0.7998], ["Be", 0.1706, 0.3506, 0.9271], ["Be", 0.7122, 0.4206, 0.9309], ["O", 0.9223, 0.0888, 0.8098], ["Be", 0.0747, 0.1505, 0.6812], ["O", 0.8141, 0.1624, 0.6674], ["Be", 0.1848, 0.8025, 0.7329], ["O", 0.7202, 0.5457, 0.8637], ["O", 0.5026, 0.0029, 0.9612], ["O", 0.6344, 0.5059, 0.9218], ["Be", 0.8159, 0.2838, 0.7373], ["Be", 0.9965, 0.1096, 0.8415], ["O", 0.5221, 0.3358, 0.7106], ["O", 0.2174, 0.9601, 0.72], ["Be", 0.4454, 0.8047, 0.8502], ["O", 0.1524, 0.6703, 0.7109], ["Be", 0.0825, 0.0452, 0.9294], ["Be", 0.606, 0.4379, 0.8384], ["Be", 0.957, 0.4968, 0.8155], ["Be", 0.4446, 0.8725, 0.9369], ["Be", 0.5087, 0.1673, 0.9474], ["Be", 0.1527, 0.6725, 0.6758], ["O", 0.15, 0.7959, 0.9626], ["O", 0.1084, 0.187, 0.9128], ["O", 0.2824, 0.3967, 0.804], ["O", 0.4357, 0.7714, 0.7169], ["Be", 0.7173, 0.0357, 0.8819], ["O", 0.4982, 0.5676, 0.9642], ["Be", 0.8508, 0.6958, 0.6991], ["Be", 0.3971, 0.0381, 0.8988], ["Be", 0.2713, 0.4596, 0.682], ["O", 0.5273, 0.6127, 0.8754]]}, "structure_after_r2scan": {"lattice_angstrom": [[9.228, 5.328, 0.0], [-9.228, 5.328, 0.0], [0.0, 0.0, 43.604]], "sites_fractional": [["Si", 0.001, 0.5034, 0.6256], ["Si", 0.1696, 0.8341, 0.627], ["Si", 0.0017, 0.9983, 0.627], ["Si", 0.1618, 0.3252, 0.6271], ["Si", 0.3275, 0.6591, 0.6284], ["Si", 0.3305, 0.161, 0.6292], ["Si", 0.4887, 0.4903, 0.6304], ["Si", 0.6613, 0.8295, 0.6313], ["Si", 0.5028, 0.0039, 0.6309], ["Si", 0.6727, 0.3391, 0.6276], ["Si", 0.8336, 0.6696, 0.6271], ["Si", 0.8291, 0.1631, 0.6292], ["C", 0.1684, 0.6676, 0.6125], ["C", 0.3357, 0.0005, 0.6144], ["C", 0.1682, 0.1649, 0.6128], ["C", 0.3292, 0.4952, 0.6138], ["C", 0.4963, 0.8318, 0.6162], ["C", 0.4988, 0.3301, 0.6156], ["C", 0.6603, 0.6619, 0.6162], ["C", 0.8305, 0.9965, 0.615], ["C", 0.6672, 0.1683, 0.6145], ["C", 0.8345, 0.5033, 0.612], ["C", 0.0013, 0.8326, 0.6132], ["C", 0.9969, 0.331, 0.6147], ["Si", 0.1674, 0.6673, 0.57], ["Si", 0.3342, 0.0005, 0.5709], ["Si", 0.1676, 0.1665, 0.5702], ["Si", 0.333, 0.4993, 0.5707], ["Si", 0.4992, 0.8333, 0.5718], ["Si", 0.4995, 0.3326, 0.5713], ["Si", 0.6647, 0.6655, 0.5717], ["Si", 0.8321, 0.999, 0.5714], ["Si", 0.6666, 0.1666, 0.5711], ["Si", 0.8335, 0.5006, 0.5698], ["Si", 0.0003, 0.8331, 0.5703], ["Si", 0.999, 0.3324, 0.5708], ["C", 0.1667, 0.5, 0.5564], ["C", 0.3333, 0.8333, 0.5564], ["C", 0.1667, 1.0, 0.5564], ["C", 0.3333, 0.3333, 0.5564], ["C", 0.5, 0.6667, 0.5564], ["C", 0.5, 0.1667, 0.5564], ["C", 0.6667, 0.5, 0.5564], ["C", 0.8333, 0.8333, 0.5564], ["C", 0.6667, 1.0, 0.5564], ["C", 0.8333, 0.3333, 0.5564], ["C", 0.0, 0.6667, 0.5564], ["C", 0.0, 0.1667, 0.5564], ["Si", 0.1667, 0.5, 0.513], ["Si", 0.3333, 0.8333, 0.513], ["Si", 0.1667, 1.0, 0.513], ["Si", 0.3333, 0.3333, 0.513], ["Si", 0.5, 0.6667, 0.513], ["Si", 0.5, 0.1667, 0.513], ["Si", 0.6667, 0.5, 0.513], ["Si", 0.8333, 0.8333, 0.513], ["Si", 0.6667, 1.0, 0.513], ["Si", 0.8333, 0.3333, 0.513], ["Si", 0.0, 0.6667, 0.513], ["Si", 0.0, 0.1667, 0.513], ["C", 0.1667, 0.6667, 0.4985], ["C", 0.3333, 0.0, 0.4985], ["C", 0.1667, 0.1667, 0.4985], ["C", 0.3333, 0.5, 0.4985], ["C", 0.5, 0.8333, 0.4985], ["C", 0.5, 0.3333, 0.4985], ["C", 0.6667, 0.6667, 0.4985], ["C", 0.8333, 0.0, 0.4985], ["C", 0.6667, 0.1667, 0.4985], ["C", 0.8333, 0.5, 0.4985], ["C", 0.0, 0.8333, 0.4985], ["C", 0.0, 0.3333, 0.4985], ["Si", 0.1667, 0.6667, 0.4552], ["Si", 0.3333, 0.0, 0.4552], ["Si", 0.1667, 0.1667, 0.4552], ["Si", 0.3333, 0.5, 0.4552], ["Si", 0.5, 0.8333, 0.4552], ["Si", 0.5, 0.3333, 0.4552], ["Si", 0.6667, 0.6667, 0.4552], ["Si", 0.8333, 0.0, 0.4552], ["Si", 0.6667, 0.1667, 0.4552], ["Si", 0.8333, 0.5, 0.4552], ["Si", 0.0, 0.8333, 0.4552], ["Si", 0.0, 0.3333, 0.4552], ["C", 1.0, 0.5, 0.4409], ["C", 0.1667, 0.8333, 0.4409], ["C", 0.0, 0.0, 0.4409], ["C", 0.1667, 0.3333, 0.4409], ["C", 0.3333, 0.6667, 0.4409], ["C", 0.3333, 0.1667, 0.4409], ["C", 0.5, 0.5, 0.4409], ["C", 0.6667, 0.8333, 0.4409], ["C", 0.5, 1.0, 0.4409], ["C", 0.6667, 0.3333, 0.4409], ["C", 0.8333, 0.6667, 0.4409], ["C", 0.8333, 0.1667, 0.4409], ["Si", 1.0, 0.5, 0.3975], ["Si", 0.1667, 0.8333, 0.3975], ["Si", 0.0, 0.0, 0.3975], ["Si", 0.1667, 0.3333, 0.3975], ["Si", 0.3333, 0.6667, 0.3975], ["Si", 0.3333, 0.1667, 0.3975], ["Si", 0.5, 0.5, 0.3975], ["Si", 0.6667, 0.8333, 0.3975], ["Si", 0.5, 1.0, 0.3975], ["Si", 0.6667, 0.3333, 0.3975], ["Si", 0.8333, 0.6667, 0.3975], ["Si", 0.8333, 0.1667, 0.3975], ["C", 0.1667, 0.6667, 0.383], ["C", 0.3333, 0.0, 0.383], ["C", 0.1667, 0.1667, 0.383], ["C", 0.3333, 0.5, 0.383], ["C", 0.5, 0.8333, 0.383], ["C", 0.5, 0.3333, 0.383], ["C", 0.6667, 0.6667, 0.383], ["C", 0.8333, 0.0, 0.383], ["C", 0.6667, 0.1667, 0.383], ["C", 0.8333, 0.5, 0.383], ["C", 0.0, 0.8333, 0.383], ["C", 0.0, 0.3333, 0.383], ["H", 0.1667, 0.6667, 0.3585], ["H", 0.3333, 0.0, 0.3585], ["H", 0.1667, 0.1667, 0.3585], ["H", 0.3333, 0.5, 0.3585], ["H", 0.5, 0.8333, 0.3585], ["H", 0.5, 0.3333, 0.3585], ["H", 0.6667, 0.6667, 0.3585], ["H", 0.8333, 0.0, 0.3585], ["H", 0.6667, 0.1667, 0.3585], ["H", 0.8333, 0.5, 0.3585], ["H", 0.0, 0.8333, 0.3585], ["H", 0.0, 0.3333, 0.3585], ["Si", 0.9987, 0.4969, 0.0028], ["Si", 0.1651, 0.8294, 0.9997], ["Si", 0.0009, 0.0034, 0.9978], ["Si", 0.1643, 0.333, 0.0002], ["Si", 0.327, 0.6639, 0.0007], ["Si", 0.3394, 0.1662, 0.9971], ["Si", 0.4983, 0.51, 0.0003], ["Si", 0.6749, 0.8404, 0.0006], ["Si", 0.5003, 0.9978, 0.9994], ["Si", 0.6657, 0.3339, 0.9991], ["Si", 0.8358, 0.6672, 0.0015], ["Si", 0.835, 0.1682, 0.0016], ["C", 0.1645, 0.6661, 0.0159], ["C", 0.3332, 0.9976, 0.0136], ["C", 0.1704, 0.1669, 0.0122], ["C", 0.3297, 0.4997, 0.0149], ["C", 0.5005, 0.8312, 0.0131], ["C", 0.5006, 0.3388, 0.0127], ["C", 0.6697, 0.6704, 0.0149], ["C", 0.8376, 0.0039, 0.0153], ["C", 0.6654, 0.1666, 0.014], ["C", 0.832, 0.4987, 0.0146], ["C", 0.0018, 0.8367, 0.0134], ["C", 0.9996, 0.3323, 0.0164], ["Si", 0.1665, 0.6667, 0.0584], ["Si", 0.333, 0.9994, 0.0571], ["Si", 0.1675, 0.1663, 0.0566], ["Si", 0.3324, 0.4995, 0.0579], ["Si", 0.5, 0.8329, 0.0573], ["Si", 0.4997, 0.3343, 0.0568], ["Si", 0.6672, 0.6673, 0.058], ["Si", 0.8346, 0.0007, 0.058], ["Si", 0.6661, 0.1666, 0.0575], ["Si", 0.8324, 0.4992, 0.0579], ["Si", 0.0007, 0.8347, 0.0573], ["Si", 0.9999, 0.3328, 0.0586], ["C", 0.1667, 0.5, 0.0721], ["C", 0.3333, 0.8333, 0.0721], ["C", 0.1667, 1.0, 0.0721], ["C", 0.3333, 0.3333, 0.0721], ["C", 0.5, 0.6667, 0.0721], ["C", 0.5, 0.1667, 0.0721], ["C", 0.6667, 0.5, 0.0721], ["C", 0.8333, 0.8333, 0.0721], ["C", 0.6667, 1.0, 0.0721], ["C", 0.8333, 0.3333, 0.0721], ["C", 0.0, 0.6667, 0.0721], ["C", 0.0, 0.1667, 0.0721], ["Si", 0.1667, 0.5, 0.1155], ["Si", 0.3333, 0.8333, 0.1155], ["Si", 0.1667, 1.0, 0.1155], ["Si", 0.3333, 0.3333, 0.1155], ["Si", 0.5, 0.6667, 0.1155], ["Si", 0.5, 0.1667, 0.1155], ["Si", 0.6667, 0.5, 0.1155], ["Si", 0.8333, 0.8333, 0.1155], ["Si", 0.6667, 1.0, 0.1155], ["Si", 0.8333, 0.3333, 0.1155], ["Si", 0.0, 0.6667, 0.1155], ["Si", 0.0, 0.1667, 0.1155], ["C", 0.1667, 0.6667, 0.13], ["C", 0.3333, 0.0, 0.13], ["C", 0.1667, 0.1667, 0.13], ["C", 0.3333, 0.5, 0.13], ["C", 0.5, 0.8333, 0.13], ["C", 0.5, 0.3333, 0.13], ["C", 0.6667, 0.6667, 0.13], ["C", 0.8333, 0.0, 0.13], ["C", 0.6667, 0.1667, 0.13], ["C", 0.8333, 0.5, 0.13], ["C", 0.0, 0.8333, 0.13], ["C", 0.0, 0.3333, 0.13], ["Si", 0.1667, 0.6667, 0.1732], ["Si", 0.3333, 0.0, 0.1732], ["Si", 0.1667, 0.1667, 0.1732], ["Si", 0.3333, 0.5, 0.1732], ["Si", 0.5, 0.8333, 0.1732], ["Si", 0.5, 0.3333, 0.1732], ["Si", 0.6667, 0.6667, 0.1732], ["Si", 0.8333, 0.0, 0.1732], ["Si", 0.6667, 0.1667, 0.1732], ["Si", 0.8333, 0.5, 0.1732], ["Si", 0.0, 0.8333, 0.1732], ["Si", 0.0, 0.3333, 0.1732], ["C", 1.0, 0.5, 0.1875], ["C", 0.1667, 0.8333, 0.1875], ["C", 0.0, 0.0, 0.1875], ["C", 0.1667, 0.3333, 0.1875], ["C", 0.3333, 0.6667, 0.1875], ["C", 0.3333, 0.1667, 0.1875], ["C", 0.5, 0.5, 0.1875], ["C", 0.6667, 0.8333, 0.1875], ["C", 0.5, 1.0, 0.1875], ["C", 0.6667, 0.3333, 0.1875], ["C", 0.8333, 0.6667, 0.1875], ["C", 0.8333, 0.1667, 0.1875], ["Si", 1.0, 0.5, 0.231], ["Si", 0.1667, 0.8333, 0.231], ["Si", 0.0, 0.0, 0.231], ["Si", 0.1667, 0.3333, 0.231], ["Si", 0.3333, 0.6667, 0.231], ["Si", 0.3333, 0.1667, 0.231], ["Si", 0.5, 0.5, 0.231], ["Si", 0.6667, 0.8333, 0.231], ["Si", 0.5, 1.0, 0.231], ["Si", 0.6667, 0.3333, 0.231], ["Si", 0.8333, 0.6667, 0.231], ["Si", 0.8333, 0.1667, 0.231], ["C", 0.1667, 0.6667, 0.2454], ["C", 0.3333, 0.0, 0.2454], ["C", 0.1667, 0.1667, 0.2454], ["C", 0.3333, 0.5, 0.2454], ["C", 0.5, 0.8333, 0.2454], ["C", 0.5, 0.3333, 0.2454], ["C", 0.6667, 0.6667, 0.2454], ["C", 0.8333, 0.0, 0.2454], ["C", 0.6667, 0.1667, 0.2454], ["C", 0.8333, 0.5, 0.2454], ["C", 0.0, 0.8333, 0.2454], ["C", 0.0, 0.3333, 0.2454], ["H", 0.1667, 0.6667, 0.27], ["H", 0.3333, 0.0, 0.27], ["H", 0.1667, 0.1667, 0.27], ["H", 0.3333, 0.5, 0.27], ["H", 0.5, 0.8333, 0.27], ["H", 0.5, 0.3333, 0.27], ["H", 0.6667, 0.6667, 0.27], ["H", 0.8333, 0.0, 0.27], ["H", 0.6667, 0.1667, 0.27], ["H", 0.8333, 0.5, 0.27], ["H", 0.0, 0.8333, 0.27], ["H", 0.0, 0.3333, 0.27], ["O", 0.9286, 0.8195, 0.7211], ["Be", 0.4312, 0.3112, 0.6841], ["Be", 0.6637, 0.5919, 0.8909], ["Be", 0.1575, 0.6861, 0.7806], ["O", 0.6954, 0.2412, 0.714], ["O", 0.3009, 0.6982, 0.8658], ["O", 0.8219, 0.0581, 0.9103], ["O", 0.3348, 0.0566, 0.8697], ["Be", 0.6089, 0.1022, 0.7756], ["Be", 0.1621, 0.6171, 0.8464], ["O", 0.0058, 0.535, 0.6627], ["O", 0.3378, 0.8801, 0.9139], ["O", 0.3127, 0.0613, 0.804], ["O", 0.326, 0.3181, 0.8737], ["Be", 0.5877, 0.7607, 0.8967], ["Be", 0.1002, 0.3809, 0.7369], ["O", 0.5154, 0.7309, 0.8227], ["O", 0.061, 0.9331, 0.7737], ["O", 0.143, 0.3389, 0.9635], ["Be", 0.7485, 0.2132, 0.8316], ["O", 0.8423, 0.539, 0.7094], ["O", 0.6568, 0.3188, 0.9614], ["Be", 0.7173, 0.003, 0.7504], ["O", 0.5425, 0.1622, 0.9116], ["Be", 0.8364, 0.0709, 0.694], ["Ti", 0.8926, 0.9068, 0.7903], ["Be", 0.3928, 0.6061, 0.9404], ["O", 0.6245, 0.1633, 0.8091], ["O", 0.7105, 0.862, 0.9633], ["Be", 0.9874, 0.3343, 0.952], ["O", 0.0965, 0.0552, 0.8581], ["O", 0.6026, 0.5015, 0.8081], ["Be", 0.4411, 0.7747, 0.7526], ["O", 0.7252, 0.1672, 0.8663], ["Be", 0.2605, 0.9781, 0.6866], ["O", 0.7837, 0.1691, 0.7638], ["Be", 0.3988, 0.2318, 0.868], ["O", 0.1235, 0.939, 0.9122], ["O", 0.8549, 0.1737, 0.964], ["O", 0.99, 0.0101, 0.9598], ["O", 0.5192, 0.0269, 0.6682], ["Be", 0.6595, 0.1101, 0.6888], ["O", 0.6913, 0.0005, 0.7123], ["O", 0.3653, 0.1576, 0.9607], ["Be", 0.213, 0.2958, 0.7767], ["O", 0.4511, 0.636, 0.7661], ["Be", 0.8295, 0.0239, 0.9462], ["Be", 0.5473, 0.2158, 0.7288], ["O", 0.041, 0.6819, 0.7557], ["Ti", 0.8886, 0.6921, 0.8438], ["O", 0.831, 0.6628, 0.9637], ["Be", 0.1381, 0.9512, 0.8745], ["O", 0.9776, 0.1053, 0.7096], ["O", 0.9085, 0.3156, 0.8179], ["O", 0.6508, 0.8248, 0.6682], ["O", 0.3166, 0.483, 0.9164], ["Be", 0.6895, 0.3802, 0.7005], ["Be", 0.1662, 0.8361, 0.9275], ["Be", 0.1361, 0.6329, 0.951], ["O", 0.329, 0.1502, 0.6684], ["O", 0.4433, 0.9097, 0.8281], ["Ti", 0.2836, 0.0613, 0.7616], ["O", 0.8459, 0.6667, 0.6644], ["Be", 0.7527, 0.573, 0.7934], ["Be", 0.6392, 0.7582, 0.8473], ["O", 0.8007, 0.8022, 0.8328], ["Be", 0.2575, 0.7247, 0.8971], ["Be", 0.973, 0.197, 0.9016], ["Be", 0.1613, 0.2019, 0.8776], ["Be", 0.9959, 0.5622, 0.7276], ["Be", 0.3885, 0.4723, 0.8871], ["O", 0.1549, 0.305, 0.6652], ["O", 0.4947, 0.7602, 0.924], ["O", 0.4371, 0.4492, 0.6675], ["Be", 0.5795, 0.8467, 0.697], ["O", 0.2386, 0.4637, 0.7153], ["O", 0.0186, 0.2274, 0.8641], ["O", 0.2732, 0.2146, 0.7563], ["O", 0.2862, 0.6185, 0.6654], ["O", 0.1907, 0.8338, 0.6649], ["O", 0.7094, 0.3787, 0.6642], ["Be", 0.9334, 0.218, 0.7876], ["O", 0.8614, 0.5501, 0.8137], ["O", 0.0748, 0.2925, 0.7669], ["O", 0.9705, 0.4077, 0.7327], ["O", 0.0233, 0.4882, 0.8622], ["O", 0.0213, 0.3517, 0.9165], ["O", 0.8288, 0.9498, 0.7555], ["Be", 0.9593, 0.7706, 0.7546], ["Be", 0.9848, 0.4723, 0.9008], ["Be", 0.9887, 0.3396, 0.8503], ["O", 0.2978, 0.7794, 0.763], ["O", 0.4911, 0.1259, 0.7568], ["O", 0.0242, 0.0089, 0.6633], ["Be", 0.294, 0.6299, 0.7105], ["Ti", 0.6892, 0.6756, 0.9438], ["O", 0.8166, 0.7105, 0.7755], ["Be", 0.93, 0.9614, 0.728], ["O", 0.1135, 0.6413, 0.9152], ["Be", 0.861, 0.5254, 0.6731], ["O", 0.737, 0.7584, 0.9065], ["O", 0.2995, 0.6552, 0.9629], ["Be", 0.6938, 0.2484, 0.8938], ["O", 0.5351, 0.2826, 0.8489], ["O", 0.0606, 0.7887, 0.8597], ["O", 0.0043, 0.4872, 0.9652], ["Ti", 0.4451, 0.0847, 0.8301], ["O", 0.8086, 0.3949, 0.9074], ["O", 0.5733, 0.9257, 0.772], ["Ti", 0.456, 0.5521, 0.7993], ["O", 0.1285, 0.6062, 0.8112], ["O", 0.6156, 0.8741, 0.8696], ["Be", 0.5087, 0.8554, 0.8032], ["Be", 0.1759, 0.3482, 0.9275], ["Be", 0.7139, 0.4176, 0.9309], ["O", 0.9314, 0.0836, 0.8097], ["Be", 0.073, 0.1478, 0.6809], ["O", 0.8137, 0.154, 0.6672], ["Be", 0.2071, 0.7913, 0.7349], ["O", 0.7345, 0.5505, 0.8643], ["O", 0.5051, 0.0001, 0.9614], ["O", 0.6358, 0.502, 0.9212], ["Be", 0.824, 0.2772, 0.7371], ["Be", 0.0053, 0.105, 0.8415], ["O", 0.527, 0.327, 0.7108], ["O", 0.2482, 0.9526, 0.7219], ["Be", 0.4515, 0.8013, 0.8513], ["O", 0.1611, 0.664, 0.7107], ["Be", 0.0883, 0.043, 0.93], ["Be", 0.6228, 0.4401, 0.8394], ["Be", 0.9662, 0.4887, 0.8171], ["Be", 0.4497, 0.8692, 0.9373], ["Be", 0.5119, 0.1651, 0.9479], ["Be", 0.1582, 0.6678, 0.6756], ["O", 0.1528, 0.7929, 0.9626], ["O", 0.1156, 0.1843, 0.9131], ["O", 0.2944, 0.3884, 0.8045], ["O", 0.4461, 0.7608, 0.7163], ["Be", 0.7237, 0.0314, 0.8823], ["O", 0.5004, 0.5646, 0.9642], ["Be", 0.8625, 0.6946, 0.6998], ["Be", 0.4027, 0.034, 0.8992], ["Be", 0.2761, 0.4512, 0.6817], ["O", 0.5336, 0.6093, 0.8744]]}, "definitions": "The barrier for holes is the channel's valence edge less the insulator's, and that for electrons is the insulator's conduction edge less the channel's. By our own rule, the glass's valence edge passes over one filled level for every 20 anions, which in oxides usually puts it 0.2 to 0.7 eV under the highest, and with nitrogen can put it further. Its conduction edge passes over up to as many empty levels that are spread over fewer than ten atoms.", "run_times": ["r²SCAN and HSE06 on the channel's crystal (8 atoms): 8 s on 16 vCPUs (Intel Xeon).", "melt, quench and vibrations of the glass with PET-MAD, 6 runs (143 atoms): 4,485 to 5,767 s each on 4 vCPUs (AMD EPYC).", "r²SCAN relaxation of the glass in the DFT code, 6 runs (143 atoms): 129 to 551 s each on 16 vCPUs (AMD EPYC, Intel Xeon).", "levels of the glass in the DFT code, once with HSE06 and twice with dielectric-dependent PBE0, 6 runs (143 atoms): 207 to 788 s each on 16 vCPUs (AMD EPYC, Intel Xeon).", "melt and quench of the insulator on the channel with PET-MAD, 10 runs (312 atoms): 1,276 to 2,235 s each on 16 vCPUs (AMD EPYC, Intel Xeon).", "r²SCAN relaxation of the stack in the DFT code, 10 runs (408 atoms): 140 to 283 s each on 16 vCPUs (AMD EPYC, Intel Xeon)."]}